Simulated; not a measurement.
{"formula": "NiPt8", "space_group": "I4/mmm", "property": "Bader charges", "method": {"name": "r²SCAN, with Bader's analysis of the density", "program": "our DFT code", "known_error": "In our tests on over 100 crystals, our DFT code's and VASP's mean charges of an element differed by 0.01 e in the median, and by about 0.3 e at most, in perchlorates, where our DFT code's match a calculation with all the electrons."}, "notes": ["Sites are numbered by element in the order of the structure's list, and are given only where an element's atoms differ by 0.05 e or more.", "A Bader charge is not an oxidation state: in a salt it's usually smaller, and in an alloy it also counts how the atoms share the space.", "Our own script averages the atoms' charges, and gives any maximum of the density on a bond between two like atoms of a non-metal or metalloid to those atoms.", "Electrons between the atoms, as in an electride, count as an atom's unless the density has a maximum there.", "The values leave out spin–orbit coupling.", "The remaining notes are on the crystal's structure and ground state.", "Another structure of this formula, one from OQMD in space group I4/mmm too but with its atoms arranged differently, lies 29 meV per atom below the crystal.", "r²SCAN can give a metal moments that are too large, or that the real one lacks, and can choose the wrong order."], "caution": "The crystal's structure or ground state is in some doubt; see the notes after the results.", "values": {"mean_charges_e": {"Ni": 0.56, "Pt": -0.07}, "charges_of_unlike_sites_e": {"Pt1": -0.12, "Pt2": -0.02}, "mean_basin_volumes_Å3": {"Ni": 9.9, "Pt": 15.8}}, "structure": {"cell": {"a": 10.021, "c": 2.707}, "sites": [["Ni", "2a", 0, 0, 0], ["Pt", "8h", 0.3407, 0.3407, 0], ["Pt", "8i", 0.3313, 0, 0]], "relaxed_in": "r²SCAN", "starting_structure": "a calculated one from the Alexandria database"}, "ground_state": {"method": "r²SCAN", "program": "our DFT code", "energy_above_hull_meV_per_atom": 30, "magnetic_order": "antiferromagnetic"}, "notes_on_the_results": {"notes": ["The remaining notes are on the crystal's structure and ground state.", "In its magnetic order, a distortion shifts atoms by up to 0.02 Å, which is averaged out in the structure that is given."]}, "run_times": {"this_property": ["Our DFT code, r²SCAN single point with Bader charges (18 atoms, 324 k-points, spin-polarised): 83 s on 16 vCPUs (AMD EPYC)."]}}